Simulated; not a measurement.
{"formula": "ZnSnWO6", "space_group": "P-31c", "property": "electronic permittivity and Born charges", "method": {"name": "HSE06 perturbation theory, with the ions held, on the structure from r²SCAN", "program": "dft", "known_error": "In our tests of HSE06 on 19 crystals without moments, the electronic permittivity was typically 2% from the measured one, and at worst 35% too low."}, "notes": ["The indices and the reflectance, at normal incidence, hold well below the gap and above the vibrations, and the polarisability is by Clausius and Mossotti's relation. A single permittivity is a mean over directions, and the single index and the reflectance follow from the mean electronic permittivity. The principal indices are listed lowest first, and the birefringence is their spread.", "Tensors have x along a and y in the plane of a and b, and a Born tensor is that of the atom at its site's listed position, with a row for each direction of the field.", "The structure's stability wasn't tested in HSE06.", "The values leave out spin–orbit coupling.", "The remaining notes are on the crystal's structure and ground state.", "The gap in r²SCAN is typically 20 to 30% too narrow, by our tests."], "structure": {"cell": {"a": 5.073, "c": 9.018}, "sites": [["Zn", "2c", "1/3", "2/3", 0.25], ["Sn", "2b", 0, 0, 0], ["W", "2d", "2/3", "1/3", 0.25], ["O", "12i", 0.0272, 0.3499, 0.6298]], "relaxed_in": "r²SCAN", "starting_structure": "a calculated one from the Alexandria database"}, "values": {"electronic_permittivity": 4.79, "refractive_index": 2.19, "principal_refractive_indices": [2.133, 2.216, 2.216], "birefringence": 0.082, "reflectance_below_the_gap": 0.139, "electronic_polarisability_Å3_per_formula_unit": 13.4, "electronic_permittivity_tensor": [[4.91, 0, 0], [0, 4.91, 0], [0, 0, 4.55]], "born_charges_e": [{"site": "Zn", "mean": 2.3, "tensor": [[2.74, 0, 0], [0, 2.74, 0], [0, 0, 1.44]]}, {"site": "Sn", "mean": 5.33, "tensor": [[5.03, -1.02, 0], [1.02, 5.03, 0], [0, 0, 5.94]]}, {"site": "W", "mean": 7.95, "tensor": [[8.31, 0, 0], [0, 8.31, 0], [0, 0, 7.23]]}, {"site": "O", "mean": -2.6, "tensor": [[-2.09, -0.67, -0.2], [-0.61, -3.27, -1.33], [-0.2, -1.45, -2.43]]}]}, "ground_state": {"method": "r²SCAN", "program": "dft", "energy_above_hull_meV_per_atom": 110, "magnetic_order": "none"}, "run_times": {"this_property": ["HSE06 single point (18 atoms, 32 k-points): 33 s on 16 vCPUs (Intel Xeon).", "HSE06 DFPT permittivity and Born charges with their ground state (18 atoms, 32 k-points, further k-points of its own for the field's response): 89 s on 16 vCPUs (Intel Xeon).", "Together these used 33 vCPU-minutes."]}}